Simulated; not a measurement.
{"formula": "Y6MgSi2Se14", "space_group": "P3", "property": "electric field gradients and quadrupole couplings", "method": {"name": "r²SCAN", "program": "dft", "known_error": "In our tests on 74 crystals, 83 quadrupole couplings of various elements lay typically 10% from the measured ones, and within 25% four times in five, though small ones can be far off."}, "notes": ["The gradients are for atoms at rest. Vzz is the tensor's principal value of largest size. A coupling is the size of eQVzz/h, for the isotope's tabulated quadrupole moment Q (Stone, IAEA, INDC(NDS)-0833, 2021). A site's number counts its element's sites in the structure's order.", "The remaining notes are on the crystal's structure and ground state.", "The gap in r²SCAN is typically 20 to 30% too narrow, by our tests."], "values": {"sites": {"Y1": {"Vzz_1e21_V_per_m2": -5.21, "asymmetry": 0.52}, "Y2": {"Vzz_1e21_V_per_m2": -5.76, "asymmetry": 0.45}, "Mg": {"Vzz_1e21_V_per_m2": 0.114, "asymmetry": 0.0, "Vzz_axis": "along c", "isotope": "25Mg", "quadrupole_coupling_size_MHz": 0.549, "highest_NQR_line_MHz": 0.165}, "Si1": {"Vzz_1e21_V_per_m2": -0.52, "asymmetry": 0.0}, "Si2": {"Vzz_1e21_V_per_m2": -0.68, "asymmetry": 0.0}, "Se1": {"Vzz_1e21_V_per_m2": 24.3, "asymmetry": 0.0}, "Se2": {"Vzz_1e21_V_per_m2": 25.1, "asymmetry": 0.0}, "Se3": {"Vzz_1e21_V_per_m2": -6.87, "asymmetry": 0.66}, "Se4": {"Vzz_1e21_V_per_m2": 24.4, "asymmetry": 0.11}, "Se5": {"Vzz_1e21_V_per_m2": -5.07, "asymmetry": 0.55}, "Se6": {"Vzz_1e21_V_per_m2": 24.5, "asymmetry": 0.13}}}, "structure": {"cell": {"a": 10.277, "c": 6.047}, "sites": [["Y", "3d", 0.137, 0.3578, 0], ["Y", "3d", 0.3602, 0.2229, 0.5044], ["Mg", "1a", 0, 0, 0.2978], ["Si", "1b", "1/3", "2/3", 0.4116], ["Si", "1c", "2/3", "1/3", 0.919], ["Se", "1b", "1/3", "2/3", 0.7848], ["Se", "1c", "2/3", "1/3", 0.2916], ["Se", "3d", 0.0981, 0.2533, 0.543], ["Se", "3d", 0.1005, 0.5779, 0.2598], ["Se", "3d", 0.2521, 0.1523, 0.0576], ["Se", "3d", 0.5221, 0.1007, 0.7666]], "relaxed_in": "r²SCAN", "starting_structure": "a guess, made by putting other elements into another crystal's structure, and relaxing or resizing it with learned potentials"}, "ground_state": {"method": "r²SCAN", "program": "dft", "energy_above_hull_meV_per_atom": 20, "magnetic_order": "none"}, "run_times": {"this_property": ["r²SCAN single point with electric field gradients (23 atoms, 72 k-points): 32 s on 16 vCPUs (AMD EPYC)."]}}